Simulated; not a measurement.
{"formula": "K2YPaSe4", "space_group": "P2/m", "property": "Bader charges", "method": {"name": "r²SCAN+rVV10, with Bader's analysis of the density", "program": "our DFT code", "known_error": "In our tests on over 100 crystals, our DFT code's and VASP's mean charges of an element differed by 0.01 e in the median, and by about 0.3 e at most, in perchlorates, where our DFT code's match a calculation with all the electrons."}, "notes": ["A Bader charge is not an oxidation state: in a salt it's usually smaller, and in an alloy it also counts how the atoms share the space.", "Our own script averages the atoms' charges, and gives any maximum of the density on a bond between two like atoms of a non-metal or metalloid to those atoms.", "Electrons between the atoms, as in an electride, count as an atom's unless the density has a maximum there.", "The values leave out spin–orbit coupling.", "The remaining notes are on the crystal's structure and ground state.", "Few compounds of Pa have been made, so a missing competing phase is likelier than usual.", "A partly filled 5f shell has several states in r²SCAN, and a calculation can end in one that is up to 0.1 eV per atom above the lowest, with another gap and another ranking of the magnetic orders.", "r²SCAN puts the filled 5f levels of protactinium too high and the empty ones too low, which can close a gap.", "r²SCAN+rVV10 can give a metal moments that are too large, or that the real one lacks, and can choose the wrong order."], "caution": "The crystal's structure or ground state is in some doubt; see the notes after the results.", "structure": {"cell": {"a": 7.319, "b": 4.162, "c": 7.976, "beta": 107.39}, "sites": [["K", "1a", 0, 0, 0], ["K", "1e", 0.5, 0.5, 0], ["Y", "1f", 0, 0.5, 0.5], ["Pa", "1g", 0.5, 0, 0.5], ["Se", "2m", 0.2335, 0, 0.7103], ["Se", "2n", 0.2564, 0.5, 0.286]], "relaxed_in": "r²SCAN+rVV10", "starting_structure": "a calculated one from the Alexandria database"}, "values": {"mean_charges_e": {"K": 0.79, "Y": 1.94, "Pa": 1.91, "Se": -1.36}, "mean_basin_volumes_Å3": {"K": 21.1, "Y": 15.6, "Pa": 23.1, "Se": 37.7}}, "ground_state": {"method": "r²SCAN+rVV10", "program": "our DFT code", "energy_above_hull_meV_per_atom": 32, "magnetic_order": "antiferromagnetic"}, "notes_on_the_results": {"notes": ["The remaining notes are on the crystal's structure and ground state.", "The ground state's moments on protactinium are the spins alone, without the orbital moments that spin–orbit coupling brings. The real moments on protactinium, and their order, may be quite different, or they may vanish."]}, "run_times": {"this_property": ["Our DFT code, r²SCAN+rVV10 single point with Bader charges (16 atoms, 200 k-points, spin-polarised): 47 s on 16 vCPUs (AMD EPYC)."]}}